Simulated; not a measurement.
{"formula": "HgCl", "space_group": "I4/mmm", "property": "relaxed structure and ground state", "method": {"name": "rVV10", "program": "VASP 6.6.1", "in_general": "The crystal is relaxed with density functional theory in VASP, a plane-wave PAW code, using rVV10, a nonlocal van der Waals functional, with spin. DFT starts from a learned potential's guess (PET-MAD or PET-OMat) where that lies near the starting structure, and from the starting structure too where the guess goes far. A few collinear magnetic orders are tried wherever a moment survives, and the relaxation keeps the starting symmetry unless such an order lowers it. All this is at 0 K, for perfectly ordered crystals, without zero-point energy, spin–orbit coupling or a Hubbard U. VASP gives the energies, forces and stresses, and our own optimiser moves the atoms and the cell, with the stress corrected for the finite cutoff."}, "values": {"volume_Å3_per_atom": 27.8, "density_g_per_cm3": 7.05, "formation_energy_eV_per_atom": -0.653, "band_gap_eV": 1.92, "least_direct_gap_eV": 2.66, "magnetic_order": "none"}, "structure": {"cell": {"a": 4.462, "c": 11.172}, "sites": [["Hg", "4e", 0, 0, 0.1171], ["Cl", "4e", 0, 0, 0.3419]], "relaxed_in": "rVV10", "starting_structure": "a measured one from the Crystallography Open Database", "before_relaxation": {"space_group": "I4/mmm", "cell": {"a": 4.479, "c": 10.905}, "sites": [["Hg", "4e", 0, 0, 0.119], ["Cl", "4e", 0, 0, 0.3356]]}}, "measured": ["Measured at an unlisted temperature: a = 4.479 Å and c = 10.905 Å (Calos et al., Zeitschrift für Kristallographie 187, 305, 1989; COD 9008395). The relaxed volume is 1.7% larger. In the measured cell, the relaxed fractional coordinates put every atom within 0.07 Å of its measured place."], "notes_on_the_results": {"notes": ["Relaxed HgCl: space group I4/mmm, 4 atoms in the primitive cell, 27.80 Å³ per atom, 7.05 g/cm³", "Neighbours: Hg has 5 Cl (1 at 2.51 and 4 at 3.19 Å) and 1 Hg at 2.62 Å. Cl has 5 Hg (1 at 2.51 and 4 at 3.19 Å).", "The strongest bonds, judged by their lengths, form separate Hg₂Cl₂ groups, and the shortest contact between those is Hg–Cl at 3.19 Å.", "Formation energy: −0.653 eV per atom, from bcc Hg (space group Im-3m; rVV10 puts this form 18 meV per atom lower than α-Hg) and Cl₂ molecules.", "Magnetism: no moments survive from a start with parallel spins.", "Band gap (rVV10): 1.92 eV, indirect, from the zone-boundary point k = (0.5, 0, 0.5) to a point near k = (0, 0, 0.72). The least direct gap is 2.66 eV, at a point near k = (0.02, 0.02, 0.8). Here k is in the reciprocal axes of the conventional cell."]}, "run_times": {"this_calculation": ["VASP, rVV10 single point (4 atoms, 36 k-points, spin-polarised, light settings): 20 s on 16 vCPUs (AMD EPYC).", "The learned potential PET-OMat, finite-difference Hessian to precondition DFT's relaxation, 2 runs (4 atoms): 12 s each on 4 vCPUs (AMD EPYC).", "VASP, rVV10 relaxation, 2 runs (4 atoms): 74 s (36 k-points, 5 steps) and 84 s (200 k-points, 3 steps) on 16 vCPUs (AMD EPYC).", "VASP, rVV10 single point with band energies (4 atoms, 75 k-points, bands at 104 k-points): 47 s on 16 vCPUs (AMD EPYC).", "Together these used 62 vCPU-minutes."]}}